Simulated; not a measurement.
{"formula": "Cu2V2O7", "space_group": "Fdd2", "property": "shifts of the vibrations at Γ with pressure", "method": {"name": "harmonic modes at Γ, from force constants by displacements in r²SCAN, in cells with 2% less and more volume, with the shape and atoms relaxed, in the same magnetic order", "program": "The DFT code, with our own scripts for the modes and their slopes", "known_error": "We haven't tested a magnet's slopes against measurement, but in 14 insulators without moments, half of 62 measured slopes, all under 10 cm⁻¹ per GPa, were met within 0.4."}, "notes": ["A Grüneisen parameter is −d ln ν/d ln V, and a slope is that times the frequency over the bulk modulus, both at zero pressure and 0 K.", "Under 50 cm⁻¹ neither a Grüneisen parameter nor a slope counts as a value, since a small error in the forces can change them much.", "In our tests, two codes' Grüneisen parameters differed by up to 0.15 for lines above 170 cm⁻¹, and mostly by up to 0.4 for those from 90 to 150, and none under 90 was compared. For a line near 90 cm⁻¹ that pressure softens fast, they were −5.9 and −4.4.", "Polar modes are taken at their transverse frequencies.", "The remaining notes are on the crystal's structure and ground state.", "A real form can lie above another if it is made at high pressure or temperature. DFT can also misrank two forms, as r²SCAN puts rutile above anatase, and hcp Co above bcc.", "r²SCAN can choose the wrong magnetic order, or give one to a crystal that really has none."], "caution": "The crystal's structure or ground state is in some doubt; see the notes after the results.", "structure": {"cell": {"a": 8.594, "b": 20.524, "c": 6.371}, "sites": [["Cu", "16b", 0.1184, 0.0851, 0], ["V", "16b", 0.0958, 0.3002, 0.7309], ["O", "8a", 0, 0, 0.3985], ["O", "16b", 0.0562, 0.248, 0.2713], ["O", "16b", 0.0586, 0.3563, 0.5279], ["O", "16b", 0.0987, 0.0883, 0.7036]], "relaxed_in": "r²SCAN", "starting_structure": "a measured one from the Crystallography Open Database"}, "values": {"highest_mode_slope_cm-1_per_GPa": 1.9, "highest_mode_gruneisen_parameter": 0.13, "least_gruneisen_parameter_of_modes_from_50_cm-1": -3.7, "modes": [{"frequency_cm-1": 45, "symmetry": "B1", "allowed_in": "Raman and infrared", "gruneisen_parameter": null, "slope_cm-1_per_GPa": null, "kinetic_energy_and_motion": "O 63%, Cu 25%; bends V₂O₇ groups"}, {"frequency_cm-1": 48, "symmetry": "B2", "allowed_in": "Raman and infrared", "gruneisen_parameter": null, "slope_cm-1_per_GPa": null, "kinetic_energy_and_motion": "O 73%, V 24%"}, {"frequency_cm-1": 61, "symmetry": "A1", "allowed_in": "Raman and infrared", "gruneisen_parameter": -3.4, "slope_cm-1_per_GPa": -3.0, "kinetic_energy_and_motion": "Cu 89%"}, {"frequency_cm-1": 72, "symmetry": "A2", "allowed_in": "Raman", "gruneisen_parameter": -1.7, "slope_cm-1_per_GPa": -1.8, "kinetic_energy_and_motion": "Cu 89%"}, {"frequency_cm-1": 72, "symmetry": "B1", "allowed_in": "Raman and infrared", "gruneisen_parameter": -3.7, "slope_cm-1_per_GPa": -4.0, "kinetic_energy_and_motion": "Cu 51%, O 47%"}, {"frequency_cm-1": 77, "symmetry": "B2", "allowed_in": "Raman and infrared", "gruneisen_parameter": -2.4, "slope_cm-1_per_GPa": -2.7, "kinetic_energy_and_motion": "Cu 65%, O 23%"}, {"frequency_cm-1": 94, "symmetry": "B1", "allowed_in": "Raman and infrared", "gruneisen_parameter": -1.0, "slope_cm-1_per_GPa": -1.4, "kinetic_energy_and_motion": "Cu 36%, V 32%, O 32%"}, {"frequency_cm-1": 103, "symmetry": "B2", "allowed_in": "Raman and infrared", "gruneisen_parameter": -3.3, "slope_cm-1_per_GPa": -5.0, "kinetic_energy_and_motion": "O 64%, Cu 29%"}, {"frequency_cm-1": 110, "symmetry": "A2", "allowed_in": "Raman", "gruneisen_parameter": 0.6, "slope_cm-1_per_GPa": 1.0, "kinetic_energy_and_motion": "O 55%, V 30%"}, {"frequency_cm-1": 112, "symmetry": "A1", "allowed_in": "Raman and infrared", "gruneisen_parameter": -1.1, "slope_cm-1_per_GPa": -1.8, "kinetic_energy_and_motion": "O 79%, V 16%; bends V₂O₇ groups"}, {"frequency_cm-1": 124, "symmetry": "B1", "allowed_in": "Raman and infrared", "gruneisen_parameter": -0.2, "slope_cm-1_per_GPa": -0.4, "kinetic_energy_and_motion": "O 62%, Cu 21%, V 16%"}, {"frequency_cm-1": 139, "symmetry": "A2", "allowed_in": "Raman", "gruneisen_parameter": -0.4, "slope_cm-1_per_GPa": -0.8, "kinetic_energy_and_motion": "O 59%, Cu 26%, V 15%; bends V₂O₇ groups"}, {"frequency_cm-1": 145, "symmetry": "B1", "allowed_in": "Raman and infrared", "gruneisen_parameter": -0.7, "slope_cm-1_per_GPa": -1.5, "kinetic_energy_and_motion": "O 52%, V 32%, Cu 16%"}, {"frequency_cm-1": 156, "symmetry": "B2", "allowed_in": "Raman and infrared", "gruneisen_parameter": 0.3, "slope_cm-1_per_GPa": 0.8, "kinetic_energy_and_motion": "O 54%, Cu 24%, V 22%"}, {"frequency_cm-1": 173, "symmetry": "A1", "allowed_in": "Raman and infrared", "gruneisen_parameter": 0.2, "slope_cm-1_per_GPa": 0.5, "kinetic_energy_and_motion": "Cu 69%, O 17%"}, {"frequency_cm-1": 176, "symmetry": "B2", "allowed_in": "Raman and infrared", "gruneisen_parameter": -0.27, "slope_cm-1_per_GPa": -0.7, "kinetic_energy_and_motion": "O 36%, Cu 32%, V 31%"}, {"frequency_cm-1": 183, "symmetry": "A1", "allowed_in": "Raman and infrared", "gruneisen_parameter": -0.46, "slope_cm-1_per_GPa": -1.2, "kinetic_energy_and_motion": "O 62%, V 33%; turns V₂O₇ groups"}, {"frequency_cm-1": 187, "symmetry": "A2", "allowed_in": "Raman", "gruneisen_parameter": 0.29, "slope_cm-1_per_GPa": 0.8, "kinetic_energy_and_motion": "Cu 57%, O 24%, V 18%"}, {"frequency_cm-1": 206, "symmetry": "A2", "allowed_in": "Raman", "gruneisen_parameter": -0.28, "slope_cm-1_per_GPa": -0.8, "kinetic_energy_and_motion": "O 61%, V 20%, Cu 19%; bends V₂O₇ groups"}, {"frequency_cm-1": 214, "symmetry": "A1", "allowed_in": "Raman and infrared", "gruneisen_parameter": -0.56, "slope_cm-1_per_GPa": -1.8, "kinetic_energy_and_motion": "O 76%, Cu 19%; bends V₂O₇ groups"}, {"frequency_cm-1": 223, "symmetry": "A2", "allowed_in": "Raman", "gruneisen_parameter": -0.79, "slope_cm-1_per_GPa": -2.6, "kinetic_energy_and_motion": "O 77%; bends V₂O₇ groups"}, {"frequency_cm-1": 243, "symmetry": "A1", "allowed_in": "Raman and infrared", "gruneisen_parameter": 0.17, "slope_cm-1_per_GPa": 0.6, "kinetic_energy_and_motion": "O 89%; bends V₂O₇ groups"}, {"frequency_cm-1": 244, "symmetry": "B1", "allowed_in": "Raman and infrared", "gruneisen_parameter": -0.68, "slope_cm-1_per_GPa": -2.4, "kinetic_energy_and_motion": "O 60%, Cu 27%"}, {"frequency_cm-1": 264, "symmetry": "B2", "allowed_in": "Raman and infrared", "gruneisen_parameter": 0.57, "slope_cm-1_per_GPa": 2.2, "kinetic_energy_and_motion": "Cu 46%, O 43%"}, {"frequency_cm-1": 273, "symmetry": "B2", "allowed_in": "Raman and infrared", "gruneisen_parameter": -0.44, "slope_cm-1_per_GPa": -1.8, "kinetic_energy_and_motion": "O 77%, V 18%; bends V₂O₇ groups"}, {"frequency_cm-1": 288, "symmetry": "A2", "allowed_in": "Raman", "gruneisen_parameter": 0.95, "slope_cm-1_per_GPa": 4.0, "kinetic_energy_and_motion": "O 70%, Cu 25%"}, {"frequency_cm-1": 290, "symmetry": "A1", "allowed_in": "Raman and infrared", "gruneisen_parameter": -0.3, "slope_cm-1_per_GPa": -1.3, "kinetic_energy_and_motion": "O 85%; bends V₂O₇ groups"}, {"frequency_cm-1": 296, "symmetry": "B1", "allowed_in": "Raman and infrared", "gruneisen_parameter": 0.19, "slope_cm-1_per_GPa": 0.8, "kinetic_energy_and_motion": "O 73%, Cu 19%; bends V₂O₇ groups"}, {"frequency_cm-1": 300, "symmetry": "A2", "allowed_in": "Raman", "gruneisen_parameter": -0.2, "slope_cm-1_per_GPa": -0.9, "kinetic_energy_and_motion": "O 88%; bends V₂O₇ groups"}, {"frequency_cm-1": 315, "symmetry": "B1", "allowed_in": "Raman and infrared", "gruneisen_parameter": 0.86, "slope_cm-1_per_GPa": 4.0, "kinetic_energy_and_motion": "O 61%, V 23%, Cu 16%; bends V₂O₇ groups"}, {"frequency_cm-1": 329, "symmetry": "B2", "allowed_in": "Raman and infrared", "gruneisen_parameter": 0.07, "slope_cm-1_per_GPa": 0.3, "kinetic_energy_and_motion": "O 73%; bends V₂O₇ groups"}, {"frequency_cm-1": 329, "symmetry": "A2", "allowed_in": "Raman", "gruneisen_parameter": 0.75, "slope_cm-1_per_GPa": 3.6, "kinetic_energy_and_motion": "O 47%, V 36%, Cu 17%; bends V₂O₇ groups"}, {"frequency_cm-1": 349, "symmetry": "A1", "allowed_in": "Raman and infrared", "gruneisen_parameter": 1.08, "slope_cm-1_per_GPa": 5.5, "kinetic_energy_and_motion": "O 69%, Cu 24%"}, {"frequency_cm-1": 355, "symmetry": "B1", "allowed_in": "Raman and infrared", "gruneisen_parameter": -0.2, "slope_cm-1_per_GPa": -1.0, "kinetic_energy_and_motion": "O 74%; bends V₂O₇ groups"}, {"frequency_cm-1": 359, "symmetry": "A2", "allowed_in": "Raman", "gruneisen_parameter": 0.41, "slope_cm-1_per_GPa": 2.2, "kinetic_energy_and_motion": "O 82%; bends V₂O₇ groups"}, {"frequency_cm-1": 361, "symmetry": "A1", "allowed_in": "Raman and infrared", "gruneisen_parameter": 0.71, "slope_cm-1_per_GPa": 3.8, "kinetic_energy_and_motion": "O 59%, V 26%; bends V₂O₇ groups"}, {"frequency_cm-1": 366, "symmetry": "B2", "allowed_in": "Raman and infrared", "gruneisen_parameter": -0.28, "slope_cm-1_per_GPa": -1.5, "kinetic_energy_and_motion": "O 87%; bends V₂O₇ groups"}, {"frequency_cm-1": 380, "symmetry": "B1", "allowed_in": "Raman and infrared", "gruneisen_parameter": 0.45, "slope_cm-1_per_GPa": 2.5, "kinetic_energy_and_motion": "O 77%; bends V₂O₇ groups"}, {"frequency_cm-1": 383, "symmetry": "B2", "allowed_in": "Raman and infrared", "gruneisen_parameter": 0.87, "slope_cm-1_per_GPa": 4.9, "kinetic_energy_and_motion": "O 45%, Cu 35%, V 20%; stretches Cu–O"}, {"frequency_cm-1": 398, "symmetry": "A1", "allowed_in": "Raman and infrared", "gruneisen_parameter": 0.37, "slope_cm-1_per_GPa": 2.2, "kinetic_energy_and_motion": "O 79%; bends V₂O₇ groups"}, {"frequency_cm-1": 415, "symmetry": "A2", "allowed_in": "Raman", "gruneisen_parameter": 0.5, "slope_cm-1_per_GPa": 3.0, "kinetic_energy_and_motion": "O 64%, Cu 21%, V 15%; bends V₂O₇ groups"}, {"frequency_cm-1": 418, "symmetry": "B1", "allowed_in": "Raman and infrared", "gruneisen_parameter": 0.44, "slope_cm-1_per_GPa": 2.7, "kinetic_energy_and_motion": "O 71%, V 20%; bends V₂O₇ groups"}, {"frequency_cm-1": 430, "symmetry": "B2", "allowed_in": "Raman and infrared", "gruneisen_parameter": 0.46, "slope_cm-1_per_GPa": 2.9, "kinetic_energy_and_motion": "O 77%, V 16%; bends V₂O₇ groups"}, {"frequency_cm-1": 449, "symmetry": "A1", "allowed_in": "Raman and infrared", "gruneisen_parameter": 0.7, "slope_cm-1_per_GPa": 4.7, "kinetic_energy_and_motion": "O 69%, Cu 22%; bends V₂O₇ groups"}, {"frequency_cm-1": 454, "symmetry": "B1", "allowed_in": "Raman and infrared", "gruneisen_parameter": 0.52, "slope_cm-1_per_GPa": 3.5, "kinetic_energy_and_motion": "O 82%, Cu 16%; stretches Cu–O"}, {"frequency_cm-1": 493, "symmetry": "A2", "allowed_in": "Raman", "gruneisen_parameter": 0.89, "slope_cm-1_per_GPa": 6.5, "kinetic_energy_and_motion": "O 68%, V 25%; stretches Cu–O"}, {"frequency_cm-1": 516, "symmetry": "B2", "allowed_in": "Raman and infrared", "gruneisen_parameter": 0.98, "slope_cm-1_per_GPa": 7.5, "kinetic_energy_and_motion": "O 94%; bends V₂O₇ groups"}, {"frequency_cm-1": 539, "symmetry": "A1", "allowed_in": "Raman and infrared", "gruneisen_parameter": 0.23, "slope_cm-1_per_GPa": 1.8, "kinetic_energy_and_motion": "V 52%, O 48%; stretches V–O symmetrically"}, {"frequency_cm-1": 556, "symmetry": "A2", "allowed_in": "Raman", "gruneisen_parameter": 0.45, "slope_cm-1_per_GPa": 3.7, "kinetic_energy_and_motion": "O 67%, V 33%; stretches V–O symmetrically"}, {"frequency_cm-1": 684, "symmetry": "B2", "allowed_in": "Raman and infrared", "gruneisen_parameter": 0.82, "slope_cm-1_per_GPa": 8.3, "kinetic_energy_and_motion": "O 78%, V 22%; stretches V–O"}, {"frequency_cm-1": 714, "symmetry": "B1", "allowed_in": "Raman and infrared", "gruneisen_parameter": 0.65, "slope_cm-1_per_GPa": 6.8, "kinetic_energy_and_motion": "O 71%, V 29%; stretches V–O"}, {"frequency_cm-1": 729, "symmetry": "A1", "allowed_in": "Raman and infrared", "gruneisen_parameter": 0.67, "slope_cm-1_per_GPa": 7.2, "kinetic_energy_and_motion": "O 66%, V 34%; stretches V–O antisymmetrically"}, {"frequency_cm-1": 767, "symmetry": "A2", "allowed_in": "Raman", "gruneisen_parameter": 0.72, "slope_cm-1_per_GPa": 8.1, "kinetic_energy_and_motion": "O 74%, V 25%; stretches V–O antisymmetrically"}, {"frequency_cm-1": 776, "symmetry": "B1", "allowed_in": "Raman and infrared", "gruneisen_parameter": 0.67, "slope_cm-1_per_GPa": 7.6, "kinetic_energy_and_motion": "O 73%, V 27%; stretches V–O antisymmetrically"}, {"frequency_cm-1": 795, "symmetry": "B2", "allowed_in": "Raman and infrared", "gruneisen_parameter": 0.74, "slope_cm-1_per_GPa": 8.6, "kinetic_energy_and_motion": "O 73%, V 27%; stretches V–O antisymmetrically"}, {"frequency_cm-1": 855, "symmetry": "B2", "allowed_in": "Raman and infrared", "gruneisen_parameter": 0.36, "slope_cm-1_per_GPa": 4.5, "kinetic_energy_and_motion": "O 76%, V 23%; stretches V–O antisymmetrically"}, {"frequency_cm-1": 857, "symmetry": "A2", "allowed_in": "Raman", "gruneisen_parameter": 0.37, "slope_cm-1_per_GPa": 4.7, "kinetic_energy_and_motion": "O 72%, V 28%; stretches V–O antisymmetrically"}, {"frequency_cm-1": 863, "symmetry": "A1", "allowed_in": "Raman and infrared", "gruneisen_parameter": 0.42, "slope_cm-1_per_GPa": 5.3, "kinetic_energy_and_motion": "O 72%, V 28%; stretches V–O antisymmetrically"}, {"frequency_cm-1": 891, "symmetry": "B1", "allowed_in": "Raman and infrared", "gruneisen_parameter": 0.43, "slope_cm-1_per_GPa": 5.6, "kinetic_energy_and_motion": "O 89%; stretches V–O"}, {"frequency_cm-1": 918, "symmetry": "A1", "allowed_in": "Raman and infrared", "gruneisen_parameter": 0.13, "slope_cm-1_per_GPa": 1.7, "kinetic_energy_and_motion": "O 86%; stretches V–O"}, {"frequency_cm-1": 919, "symmetry": "A2", "allowed_in": "Raman", "gruneisen_parameter": 0.13, "slope_cm-1_per_GPa": 1.7, "kinetic_energy_and_motion": "O 83%, V 17%; stretches V–O"}, {"frequency_cm-1": 928, "symmetry": "B2", "allowed_in": "Raman and infrared", "gruneisen_parameter": 0.17, "slope_cm-1_per_GPa": 2.4, "kinetic_energy_and_motion": "O 92%; stretches V–O"}, {"frequency_cm-1": 979, "symmetry": "B1", "allowed_in": "Raman and infrared", "gruneisen_parameter": 0.13, "slope_cm-1_per_GPa": 1.9, "kinetic_energy_and_motion": "O 81%, V 19%; stretches V–O antisymmetrically"}], "bulk_modulus_GPa": 68, "percent_change_of_axes_for_1_percent_of_volume": {"a": 1.0, "b": 0.08, "c": -0.07}}, "measured": ["Measured on V2Cu2O7 (C2/c): bulk modulus 53.9 GPa (single crystal, single-crystal X-ray diffraction in helium).", "Measured on Cu2V2O7 (phase not stated): bulk modulus 64 GPa."], "ground_state": {"method": "r²SCAN", "program": "dft", "energy_above_hull_meV_per_atom": 8, "magnetic_order": "antiferromagnetic"}, "notes_on_the_results": {"notes": ["A separate calculation of its harmonic spectrum, by frozen waves, found no imaginary mode at its own wavevectors.", "The remaining notes are on the crystal's structure and ground state.", "The crystal lies 8 meV per atom above another structure of this formula, a measured one (COD 9009357) in space group C2/c.", "Without a U, the gap in r²SCAN of a compound with moments on an open d shell can be several times too narrow."]}, "run_times": {"this_property": ["r²SCAN relaxation in a fixed cell, 6 runs (22 atoms, 147 k-points, spin-polarised): from 51 s (2 steps) to 2.3 min (6 steps) on 16 vCPUs (AMD EPYC), summing to 9.2 min.", "r²SCAN finite-difference Γ-point phonons with their ground state, 4 runs (22 atoms, spin-polarised): from 19 min (96 k-points) to 78 min (320 k-points) on 16 vCPUs (AMD EPYC), summing to 3.8 h.", "Together these used 64 vCPU-hours."]}}